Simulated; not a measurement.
{"property": "core-level binding energies and their shifts (XPS)", "surface": "hydroxylated anatase TiO₂(001), with 4.7 terminal OH per nm²", "species": "HfF4 (hafnium tetrafluoride), adsorbed whole. Its Hf is bonded to 3 O of the surface; 3 of its F are each bonded to 1 Ti of the surface. Within the slab 2 Ti–O bonds formed.", "structure_from": "r²SCAN+rVV10 in our DFT code relaxed it, after a search with a learned potential. It's the lowest structure found in which the adsorbate stays whole, and its reactions, which may lead lower, weren't searched for. In that functional it lies at -2.49 eV from the clean slab and the free adsorbate.", "series": ["Core levels after adsorption of compounds of Hf on hydroxylated anatase TiO₂(001), with 4.7 terminal OH per nm², changing the ligands", "Core levels after adsorption of the compounds MF4 on hydroxylated anatase TiO₂(001), with 4.7 terminal OH per nm², changing the central atom M", "Core levels after adsorption of HfF4 on hydroxylated crystalline oxides, changing the oxide"], "slab": "The slab was cut from the bulk crystal, with 4 trilayers, of which the lowest 2 are held. Split water has opened every third row of its Ti–O–Ti bridges, at places that were sought with the learned potential PET-MAD and ranked in r²SCAN+rVV10. Its back has the same ending, which is held too. Here its cell has 12 H, 78 O, 36 Ti, Hf and 4 F in all, on 1.28 nm², which makes 0.78 of the added species per nm². The spacing of the opened rows is this cell's, and the slab leaves out the real clean face's reconstruction. One OH in six gives no hydrogen bond.", "definition": "A binding energy is the energy that takes one electron out of that atom's core shell, with the other electrons relaxed and the nuclei held, as in the main line of an X-ray photoelectron spectrum (XPS). It counts from the clean face's vacuum level, with the substrate's own lines held where they are on the clean face, as spectra are aligned in practice. A measured spectrum counts from the sample's Fermi level, and so lies several eV lower, so it's the distances between the lines here, the substrate's included, that compare with one. A shift is this line less the other, so that a positive one is a higher binding energy. Its initial-state part is the change in the depth of the shell's Kohn–Sham level without a hole, and its final-state part is the rest, which is negative where the hole is better screened. Satellites, multiplets and vibrations are left out.", "method": "Plane-wave PAW DFT in VASP 6.6.1, in r²SCAN, HSE06 and PBEsol, all on that one structure, with a cutoff of 450 eV, real-space projectors, Gaussian smearing of 0.05 eV, a shifted 2×2 mesh, and the Coulomb kernel cut off across the vacuum. The PAW files are H, O, Ti_sv, Hf_sv_GW and F. Each energy is the difference of two self-consistent total energies, with and without the hole (ΔSCF). The hole is spherical and has no spin, and the rest of the core is frozen. The runs have no spin. The electron leaves the slab. Our own classical correction turns the thin slab, with a hole in every cell, into a thick solid with one hole. It treats the hole as a charge in a layered dielectric (after Komsa and Pasquarello, Phys. Rev. Lett. 110, 095505, 2013), whose permittivity is the slab's own answer to a field in r²SCAN. With a hole the bands' fillings are held, with few or no empty bands, so VASP's warnings of too few bands and of their order are expected. The energy is minimised until a step gains under 3 meV, or for at most 16 steps (twice, if those still gain over 30), in PBEsol from the ground state's orbitals, and then in each other functional from the last one's. That aims at the state which grows out of the ground state, though where the hole pulls an empty level down, electrons can drift into it. HSE06 took one point of that mesh, plus r²SCAN's change from there to the whole mesh. Charges are Bader's, from critic2, and count the hole's own. They're only a rough guide to a shift, since a hole makes its atom's basin swell, and the border between two atoms of one element moves easily. So a species' gain of Bader electrons overstates what the hole draws from the slab, most of all where its atom is bonded to the surface. A bond here is a distance within about 0.4 Å of the sum of two covalent radii.", "scale": "The calculation gives only differences, so each functional is made to match one measured line of each element, which no shift depends on: Hf 4f7/2 at 14.2 eV from the Fermi level in hafnium (as given by the X-Ray Data Booklet), with HSE06 made to match r²SCAN on HfCl4 gas instead; F 1s at 694.31 eV in HF gas (as given by Beach, 1985); Ti 2p3/2 at 453.8 eV from the Fermi level in titanium (as given by the X-Ray Data Booklet), with HSE06 made to match r²SCAN on TiCl4 gas instead; O 1s at 539.9 eV in H2O gas (as given by Ozaki et al., 2016). ", "known_errors": "Our lab check was on OH, water and small molecules on oxides, half of them on TiO₂. r²SCAN missed 14 measured shifts between two lines of one element in one sample by 0.30 eV on average, or 11% of their mean size (HSE06 by 0.31 eV and PBEsol by 0.29 eV), and by 1.1 at most, and had the right sign in 14 of the 14 of 0.2 eV or more. It missed 4 distances between lines of unlike elements by 0.34 eV on average, or 0.16% (HSE06 by 0.26 eV and PBEsol by 0.53 eV), and by 0.5 at most. That met our own marks. It had no case like this one, with such a species on this sort of substrate, so these values' errors may be larger. A transition metal's own line in a compound is less sure: r²SCAN missed 6 measured shifts of Ti, Cr, Fe and Co between gases by 0.45 eV on average, or 18% (HSE06 by 0.30 eV). The scale of Hf and Ti is set in a metallic crystal, and carries over to other materials less well. On such scales r²SCAN's binding energies of gases were off from measurements by -0.1 to +0.1 eV for Sn, -1.2 to -0.3 eV for Ti, -1.1 to -0.3 eV for Cr, +0.3 to +0.4 eV for Fe and +0.2 to +0.9 eV for Co (at most 0.3%), and no other element was tested. A distance between such a line and another element's has that error too, and shifts between like compounds should be surer. On the molecules by which we chose the PAW files, r²SCAN's shifts differed on average from those of all-electron PySCF, whose whole core relaxes, by 0.04 eV for Hf (2%; 3 molecules; 0.25 eV in the final-state part alone), 0.03 eV for F (3%; 8 molecules; 0.01 eV in the final-state part alone), 0.09 eV for Ti (3%; 3 molecules; 0.10 eV in the final-state part alone) and 0.03 eV for O (2%; 8 molecules; 0.05 eV in the final-state part alone). In tests on a few insulators and semiconductors, a line moved by 0.03 eV on average and 0.16 at most with the holes twice as far apart, at the same coverage (21 holes, in PBEsol); by 0.03 eV on average and 0.10 at most with a thicker slab (9 holes, in PBEsol); by 0.01 eV on average and 0.08 at most with a finer k-mesh (15 holes, in PBEsol); by 0.03 eV on average and 0.13 at most with a cutoff of 600 eV and exact projectors (9 holes, in r²SCAN). Between our thin slabs of one compound, the distance of the substrate's own lines from each other varies by up to about 0.4 eV (0.7 in SrTiO₃). No shift of a surface species from a free molecule was checked against measurements, and such a one also has the error of the face's vacuum level. The lines are for this coverage, and include the field of the species in the other cells. In three PBEsol tests outside metals, a quarter of the coverage moved a line by 0.14 to 0.37 eV, or 14 to 27% of the species' change to the vacuum level. A line also depends on its structure: bonds 0.02 Å shorter moved one molecule's Hf 4f by 0.22 eV.", "not_calculated": "The lines of 1 further sort of atom in or beside the species.", "substrate": {"about": "Its own lines are of a hole on one atom near the clean slab's middle, which is only 5 Å under its outermost atoms, moved by their initial-state shifts to the mean of that element's atoms there.", "binding_energy_eV": {"Ti 2p3/2": {"r²SCAN": 463.5, "HSE06": 463.84, "PBEsol": 463.03}, "O 1s": {"r²SCAN": 535.65, "HSE06": 535.76, "PBEsol": 535.69}}, "standard_deviation_of_those_atoms'_levels_in_r²SCAN_eV": {"Ti": 0.06, "O": 0.12}, "electronic_permittivity_in_the_slab's_middle_in_r²SCAN": 5.7, "change_of_the_vacuum_level_from_the_clean_face's_in_r²SCAN_eV": 0.07}, "lines": [{"line": "Hf 4f7/2", "atom": "Hf1", "which_is": "Hf in HfF4, bonded to 4 F, and to 3 O of the surface", "atoms_like_it_with_itself": 1, "bond_lengths_ang": {"F": [1.9, 2.13, 2.14, 2.17], "surface O": [2.14, 2.16, 2.21]}, "height_over_the_clean_face's_outermost_heavy_atom_ang": 0.1, "binding_energy_eV": {"r²SCAN": 22.82, "HSE06": 22.91, "PBEsol": 22.34}, "shifts": [{"from": "free HfF4's Hf bonded to 4 F", "eV": {"r²SCAN": -2.39, "HSE06": -2.37, "PBEsol": -2.52}, "initial-state_part_in_r²SCAN_eV": -0.06, "final-state_part_in_r²SCAN_eV": -2.33}], "in_r²SCAN": {"bader_charge_without_and_with_the_hole_e": [2.74, 2.94], "species'_gain_of_bader_electrons_with_the_hole": 0.54, "correction_for_the_hole's_images_already_included_eV": 2.49}}, {"line": "F 1s", "atom": "F2", "which_is": "F in HfF4, bonded to Hf, and to Ti of the surface", "atoms_like_it_with_itself": 3, "bond_lengths_ang": {"Hf": [2.17], "surface Ti": [1.97]}, "height_over_the_clean_face's_outermost_heavy_atom_ang": 0.3, "binding_energy_eV": {"r²SCAN": 690.4, "HSE06": 690.43, "PBEsol": 690.31}, "shifts": [{"from": "free HfF4's F bonded to Hf", "eV": {"r²SCAN": -2.2, "HSE06": -2.17, "PBEsol": -2.31}, "initial-state_part_in_r²SCAN_eV": -0.22, "final-state_part_in_r²SCAN_eV": -1.98}], "in_r²SCAN": {"bader_charge_without_and_with_the_hole_e": [-0.72, 0.0], "species'_gain_of_bader_electrons_with_the_hole": 0.29, "range_of_the_like_atoms'_initial-state_shifts_from_this_one_eV": [-0.16, 0.16], "correction_for_the_hole's_images_already_included_eV": 2.49}}, {"line": "F 1s", "atom": "F3", "which_is": "F in HfF4, bonded to Hf", "atoms_like_it_with_itself": 1, "bond_lengths_ang": {"Hf": [1.9]}, "height_over_the_clean_face's_outermost_heavy_atom_ang": 2.0, "binding_energy_eV": {"r²SCAN": 689.7, "HSE06": 689.69, "PBEsol": 689.69}, "shifts": [{"from": "free HfF4's F bonded to Hf", "eV": {"r²SCAN": -2.9, "HSE06": -2.91, "PBEsol": -2.93}, "initial-state_part_in_r²SCAN_eV": -1.32, "final-state_part_in_r²SCAN_eV": -1.58}], "in_r²SCAN": {"bader_charge_without_and_with_the_hole_e": [-0.68, 0.06], "species'_gain_of_bader_electrons_with_the_hole": 0.31, "correction_for_the_hole's_images_already_included_eV": 2.8}}, {"line": "Ti 2p3/2", "atom": "Ti4", "which_is": "surface Ti bonded to 5 O, and to F of the species", "atoms_like_it_with_itself": 3, "bond_lengths_ang": {"O": [1.86, 1.91, 1.92, 1.96, 1.99], "species F": [2.07]}, "height_over_the_clean_face's_outermost_heavy_atom_ang": -1.6, "binding_energy_eV": {"r²SCAN": 463.54, "HSE06": 463.86, "PBEsol": 463.06}, "shifts": [{"from": "the substrate's own line", "eV": {"r²SCAN": 0.04, "HSE06": 0.02, "PBEsol": 0.02}, "initial-state_part_in_r²SCAN_eV": -0.15, "final-state_part_in_r²SCAN_eV": 0.19}], "in_r²SCAN": {"bader_charge_without_and_with_the_hole_e": [2.34, 2.13], "range_of_the_like_atoms'_initial-state_shifts_from_this_one_eV": [-0.02, 0.23], "correction_for_the_hole's_images_already_included_eV": 2.28}}, {"line": "O 1s", "atom": "O5", "which_is": "surface O bonded to 2 Ti, and to Hf of the species", "atoms_like_it_with_itself": 2, "bond_lengths_ang": {"Ti": [1.86, 2.06], "species Hf": [2.14]}, "height_over_the_clean_face's_outermost_heavy_atom_ang": -1.4, "binding_energy_eV": {"r²SCAN": 535.5, "HSE06": 535.59, "PBEsol": 535.55}, "shifts": [{"from": "the substrate's own line", "eV": {"r²SCAN": -0.15, "HSE06": -0.16, "PBEsol": -0.14}, "initial-state_part_in_r²SCAN_eV": -0.51, "final-state_part_in_r²SCAN_eV": 0.36}], "in_r²SCAN": {"bader_charge_without_and_with_the_hole_e": [-1.2, -0.76], "range_of_the_like_atoms'_initial-state_shifts_from_this_one_eV": [0.0, 0.2], "correction_for_the_hole's_images_already_included_eV": 2.34}}, {"line": "O 1s", "atom": "O6", "which_is": "surface O bonded to H and Ti, and to Hf of the species", "atoms_like_it_with_itself": 1, "bond_lengths_ang": {"H": [0.96], "Ti": [1.99], "species Hf": [2.16]}, "height_over_the_clean_face's_outermost_heavy_atom_ang": 0.3, "binding_energy_eV": {"r²SCAN": 537.34, "HSE06": 537.43, "PBEsol": 537.27}, "shifts": [{"from": "the substrate's own line", "eV": {"r²SCAN": 1.69, "HSE06": 1.67, "PBEsol": 1.58}, "initial-state_part_in_r²SCAN_eV": 0.18, "final-state_part_in_r²SCAN_eV": 1.51}], "in_r²SCAN": {"bader_charge_without_and_with_the_hole_e": [-1.25, null], "correction_for_the_hole's_images_already_included_eV": 2.51}}, {"line": "Ti 2p3/2", "atom": "Ti7", "which_is": "surface Ti bonded to 6 O", "atoms_like_it_with_itself": 2, "bond_lengths_ang": {"O": [1.82, 1.84, 1.96, 1.99, 2.1, 2.16]}, "height_over_the_clean_face's_outermost_heavy_atom_ang": -1.4, "binding_energy_eV": {"r²SCAN": 463.42, "HSE06": 463.7, "PBEsol": 462.97}, "shifts": [{"from": "the substrate's own line", "eV": {"r²SCAN": -0.08, "HSE06": -0.14, "PBEsol": -0.06}, "initial-state_part_in_r²SCAN_eV": -0.36, "final-state_part_in_r²SCAN_eV": 0.28}], "in_r²SCAN": {"bader_charge_without_and_with_the_hole_e": [2.34, 2.14], "range_of_the_like_atoms'_initial-state_shifts_from_this_one_eV": [0.0, 0.18], "correction_for_the_hole's_images_already_included_eV": 2.31}}], "agreement_of_the_functionals": {"shifts_whose_sign_they_agree_on": 5, "shifts_whose_sign_they_disagree_on": 0, "other_shifts_within_0.1_eV_of_zero_in_one_or_more": 2, "their_mean_span": "0.08 eV, or 6% of the shifts' mean size"}, "clean_face's_top_atoms'_binding_energies_in_r²SCAN_eV": ["O bonded to H and Ti, 0.1 Å deep: 536.17", "O bonded to H and Ti, 0.1 Å deep: 536.97", "Ti bonded to 5 O, 1.7 Å deep: 463.21", "O bonded to 2 Ti, 0.9 Å deep: 535.73", "O bonded to 3 Ti, 1.9 Å deep: 535.79", "O bonded to 3 Ti, 3.5 Å deep: 535.63"], "structure": {"about": "In Å, with z along the outward normal. The atoms with lines are numbered, and the rest of the species and the slab's nearest atoms follow.", "cell_ang": [[11.325, 0.0, 0.0], [0.0, 11.325, 0.0], [0.0, 0.0, 24.0]], "atoms": ["Hf1 0.00 0.00 0.00", "F2 1.34 1.70 0.14", "F3 0.09 0.06 1.89", "Ti4 1.89 -1.85 -1.78", "O5 1.50 -0.06 -1.52", "O6 -1.36 -1.66 0.21", "Ti7 1.92 -5.78 -1.56", "F 1.28 -1.70 0.19", "F -1.34 1.66 0.15", "H -1.07 -2.45 0.69", "O 1.96 -7.60 -1.53", "O 1.78 -5.73 0.27", "O 3.77 -1.72 -2.08", "O 1.90 -1.98 -3.69", "O 3.80 -5.71 -2.13", "O 2.06 -3.72 -1.18", "Ti 1.89 1.95 -1.74", "Ti -1.88 2.06 -1.71", "O -0.03 -2.19 -2.17", "O 0.01 -5.60 -2.12", "Ti -1.88 -1.81 -1.70", "O 1.90 -5.64 -3.72", "H 1.92 -3.75 -0.23", "O -1.57 -0.04 -1.55", "H 1.71 -6.56 0.74", "O -0.01 2.00 -2.17", "O -1.93 3.83 -1.31", "O -2.12 -3.96 -1.12", "O 1.88 1.84 -3.72", "O 3.75 1.73 -2.11", "Ti 3.80 -1.95 -4.08", "Ti -0.04 -1.98 -4.09", "H -3.03 -3.95 -0.80"]}, "run_times": ["the ground state of a slab in VASP, in PBEsol and then r²SCAN, with its answer to a field (131 atoms): 1,440 s on 16 vCPUs (AMD EPYC).", "the ground state of a slab in VASP, in PBEsol and then r²SCAN and then HSE06 (131 atoms): 3,152 s on 16 vCPUs (AMD EPYC).", "a core hole of a slab in VASP, in PBEsol and then r²SCAN, 7 runs (131 atoms): 813 to 1,887 s each on 16 vCPUs (AMD EPYC, Intel Xeon).", "a core hole of a slab in VASP, in PBEsol and then r²SCAN and then HSE06, 7 runs (131 atoms): 2,534 to 3,408 s each on 16 vCPUs (AMD EPYC, Intel Xeon)."]}